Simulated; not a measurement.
{"formula": "KCaAt3", "space_group": "Cmcm", "property": "electric field gradients and quadrupole couplings", "method": {"name": "r²SCAN+rVV10", "program": "dft", "known_error": "In our tests on 74 crystals, 83 quadrupole couplings of various elements lay typically 10% from the measured ones, and within 25% four times in five, though small ones can be far off."}, "notes": ["The gradients are for atoms at rest. Vzz is the tensor's principal value of largest size. A coupling is the size of eQVzz/h, for the isotope's tabulated quadrupole moment Q (Stone, IAEA, INDC(NDS)-0833, 2021). A site's number counts its element's sites in the structure's order.", "Spin–orbit coupling is left out, which can move the gradients at and beside At. In our tests it moved some heavy elements' by next to nothing, and Bi's in Bi₂Se₃ by over half.", "We haven't compared a gradient at At1 and At2 with measurement, so the known error doesn't cover it.", "The remaining notes are on the crystal's structure and ground state.", "Nearly all the compounds of At from which the hull is built are copies of like elements' compounds, so a missing competing phase is likelier than usual.", "Spin–orbit coupling, left out unless a result names it, is strong in At. In our r²SCAN tests it raised four astatides' formation energies by 0.2 eV per At atom, lowered KAtF₄'s by as much, and narrowed the astatides' gaps by up to 0.9 eV.", "The gap in r²SCAN+rVV10 is typically 20 to 30% too narrow, by our tests.", "With spin–orbit coupling a gap in r²SCAN+rVV10 is usually too narrow, so it needn't be nearer the real one than the gap without."], "caution": "Some of these results are doubtful; see the notes after them.", "values": {"sites": {"K": {"Vzz_1e21_V_per_m2": 0.42, "asymmetry": 0.11, "Vzz_axis": "along c", "isotope": "39K", "quadrupole_coupling_size_MHz": 0.607, "highest_NQR_line_MHz": 0.304}, "Ca": {"Vzz_1e21_V_per_m2": 0.28, "asymmetry": 0.42, "isotope": "43Ca", "quadrupole_coupling_size_MHz": 0.281, "highest_NQR_line_MHz": 0.059}, "At1": {"Vzz_1e21_V_per_m2": -28.5, "asymmetry": 0.93}, "At2": {"Vzz_1e21_V_per_m2": -25.6, "asymmetry": 0.26}}}, "structure": {"cell": {"a": 4.649, "b": 15.355, "c": 11.923}, "sites": [["K", "4c", 0, 0.2501, 0.25], ["Ca", "4a", 0, 0, 0], ["At", "4c", 0, 0.9268, 0.25], ["At", "8f", 0, 0.3605, 0.5565]], "relaxed_in": "r²SCAN+rVV10", "starting_structure": "a guess, made by putting other elements into another crystal's structure, with its cell estimated from like compounds, by learned potentials and a fit to DFT's volumes"}, "ground_state": {"method": "r²SCAN+rVV10", "program": "dft", "energy_above_hull_meV_per_atom": 3, "magnetic_order": "none"}, "notes_on_the_results": {"notes": ["Where the asymmetry is near 1, Vzz's sign and axis say little."]}, "run_times": {"this_property": ["r²SCAN+rVV10 single point with electric field gradients (10 atoms, 96 k-points): 43 s on 4 vCPUs (Intel Xeon)."]}}